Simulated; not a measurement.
{"formula": "SrAu4Cd2", "space_group": "I4/mmm", "property": "surface energy and work function", "of": {"face": "(1 1 0)", "terminations": ["SrAu2, with Au at 1.99 Å beneath it as cut", "Au, with 2 Cd at 0.57 Å beneath it as cut"]}, "method": {"name": "r²SCAN on a slab", "program": "dft", "known_error": "In our r²SCAN tests, work functions were 0.2 eV too low on average and up to 0.7 (37 faces of 16 crystals), and five elements' mean surface energies within 21% of measurement; compounds' are untested."}, "notes": ["The surface stress is rough: in our test on one face of a metal, it went from 0.8 to 1.9 N/m with the mesh and the thickness.", "The slab's two sides differ, so its energy and stress are their means, and any pair of numbers is in the order of the terminations.", "The slab is bare and stoichiometric. A learned potential (PET-OMat) chose its cut and starting positions, from which r²SCAN relaxed it, with its middle held. A reconstruction may have been missed, and no other thickness was tried.", "The values leave out spin–orbit coupling."], "structure": {"cell": {"a": 7.252, "c": 5.608}, "sites": [["Sr", "2a", 0, 0, 0], ["Au", "8h", 0.3058, 0.3058, 0], ["Cd", "4d", 0, 0.5, 0.25]], "relaxed_in": "r²SCAN", "starting_structure": "a calculated one from the Materials Cloud three-dimensional crystals database, as copied in the data set Massive Atomic Diversity", "slab": {"atoms": 21, "thickness_A": 15.4, "surface_cell": {"a": 5.61, "b": 5.84, "gamma": 61.3}}}, "values": {"mean_surface_energy_J_per_m2": 0.76, "work_function_eV": [3.44, 4.39], "mean_tensile_surface_stress_averaged_over_directions_N_per_m": 1.5, "outer_atoms_move_out_from_slab_middle_A": [{"Au": -0.02, "Sr": 0.09}, {"Au": -0.15}]}, "ground_state": {"method": "r²SCAN", "program": "dft", "energy_above_hull_meV_per_atom": 0, "magnetic_order": "none"}, "notes_on_the_results": {"notes": ["The cut breaks 13.9 Au–Cd (2.98 Å), 10.4 Sr–Au (3.14 to 3.44 Å) and 7.0 Au–Au (2.82 Å) bonds per nm², for the two new faces together.", "Another cut of this face gives 0.88 J/m², as the mean of its two sides."]}, "run_times": {"this_property": ["The learned potential PET-OMat, first guess at the structure, which DFT may not use (7 atoms): 8 s on 4 vCPUs (AMD EPYC).", "The learned potential PET-OMat, screening and relaxations of candidate slabs, 4 runs (at most 112 atoms): from 37 s (1 face) to 2.2 min (12 faces) on 16 vCPUs, summing to 4.3 min.", "r²SCAN relaxation in a fixed cell, 5 runs (cell with vacuum, 4 steps): from 37 s (21 atoms, 49 k-points) to 4.8 min (42 atoms, 28 k-points) on 16 vCPUs (Intel Xeon), summing to 10 min.", "r²SCAN single point, 6 runs: from 56 s (14 atoms, 720 k-points) to 3.6 min (42 atoms, 60 k-points, cell with vacuum) on 16 vCPUs, summing to 11 min.", "r²SCAN single point, 3 runs (7 atoms): from 42 s (1,500 k-points) to 1.8 min (1,440 k-points) on 4 vCPUs, summing to 4.1 min.", "r²SCAN single point (14 atoms, 780 k-points): 5 s on one H100 GPU.", "Together these used 7.2 vCPU-hours and 5 s of an H100.", "These runs were for 5 cuts of its faces together."]}}